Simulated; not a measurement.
{"formula": "GaCrF4", "space_group": "C2/c", "property": "refractive index and optical absorption", "method": {"name": "r²SCAN+U by independent particles, moved to HSE06's gap, without excitons, local fields, phonons or spin–orbit coupling", "program": "dft", "known_error": "We have no test on magnets, and in our tests on 54 other crystals with direct gaps over 1.2 eV, it missed the refractive index measured below the gap by 3% on average."}, "notes": ["In a magnet one shift for all transitions is crude, and those within an ion's own shell, which colour many such crystals, are missing.", "The onsets share the error of HSE06's gap. In our tests on 44 magnetic insulators of 3d metals, HSE06 missed the measured gap, mostly an edge of absorption, by 0.7 eV on average, and was usually too wide.", "The remaining notes are on the crystal's structure and ground state.", "In our tests on five chlorides and bromides, the gap in r²SCAN with a U was up to 1.5 eV too narrow. We have tested no fluoride, whose gap may be several eV too narrow.", "r²SCAN+U can choose the wrong magnetic order, or give one to a crystal that really has none."], "values": {"refractive_index_at_long_wavelengths": 1.82, "electronic_permittivity": 3.31, "refractive_index_at_589_nm": 1.89, "refractive_index_at_589_nm_by_polarisation": {"at 20° from a": 1.87, "along b": 1.89, "at 36° from c": 1.9}, "birefringence_at_long_wavelengths": 0.007, "birefringence_at_589_nm": 0.025, "abbe_number": null, "onset_of_direct_absorption_at_1_per_μm_eV": 3.1, "onset_above_band_gap_eV": 0.46, "onset_of_direct_absorption_at_10_per_μm_eV": 3.71, "direct_absorption_at_589_nm_per_μm": 0, "efficiency_of_an_ideal_solar_cell_0.5_μm_thick_by_direct_absorption_percent": 5.5}, "structure": {"cell": {"a": 12.758, "b": 4.884, "c": 5.392, "beta": 106.61}, "sites": [["Ga", "4e", 0, 0.2454, 0.25], ["Cr", "4c", 0.25, 0.25, 0], ["F", "8f", 0.107, 0.1007, 0.9345], ["F", "8f", 0.2056, 0.446, 0.6756]], "relaxed_in": "r²SCAN+U (U = 1 eV on Cr)", "starting_structure": "a calculated one from the Alexandria database"}, "ground_state": {"method": "r²SCAN+U", "program": "dft", "energy_above_hull_meV_per_atom": 95, "magnetic_order": "antiferromagnetic"}, "notes_on_the_results": {"notes": ["Every transition is moved up by 0.87 eV, which makes the least direct gap 2.65 eV, as in HSE06. That is also its band gap.", "The transition across r²SCAN+U's least direct gap, at Γ, is weak: its Kane energy 2|p|²/m is 0.06 eV, as a mean over polarisations. No transition at that point up to 3.0 eV higher has a mean Kane energy of 1 eV.", "Direct absorption that is under 1 per μm, but can still matter in a thick piece, begins at the least direct gap of 2.65 eV.", "Some polarisation reaches 1 per μm at 2.67 eV, and at 3.48 eV all of them do, a spread of 0.81 eV. The first polarisation lies at 31° from c and the last at 35° from c, 66° apart. In between, the strongest absorption falls back to 1.4 per μm, at 2.98 eV.", "Up to 10 eV, the mean ε₂, smoothed by 0.1 eV, has peaks of 1.2 at 3.8 eV, 2.9 at 6.0 eV, 5.6 at 7.6 eV and 3.5 at 9.2 eV.", "The mean index rises by 0.0649 from 656 to 486 nm, for an Abbe number of 13.7, which doesn't count, since the crystal absorbs at or near those wavelengths.", "Sunlight (AM1.5G) offers 4.5 mA/cm² above the band gap of 2.65 eV, of which a film 500 nm thick on a mirror, with no reflection at its front, absorbs 2.6. With only the radiative loss of a perfect absorber with that gap, a film's efficiency would be 5.5%."]}, "run_times": {"this_property": ["HSE06 single point with band energies (12 atoms, 48 k-points, bands at 3 k-points, spin-polarised): 25 s on 16 vCPUs (AMD EPYC).", "r²SCAN+U single point with independent-particle optics (12 atoms, 240 k-points, 120-point k-mesh for the optics, 101 bands, k·p interpolation between the k-points, spin-polarised): 40 s on 16 vCPUs (AMD EPYC).", "r²SCAN+U single point with independent-particle optics (12 atoms, 240 k-points, 1 k-point for the optics, 28 empty bands, spin-polarised): 39 s on 16 vCPUs (AMD EPYC).", "Together these used 28 vCPU-minutes."]}}